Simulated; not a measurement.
{"formula": "MgCd2RuO6", "space_group": "P2_1/c", "property": "relaxed structure and formation energy", "method": {"name": "r²SCAN", "program": "dft", "known_error": "On oxides and halides in our tests, it missed measured formation enthalpies by 0.07 eV per atom and volumes by 1% on average. Its competing phases and elements may have used any of our builds. Put on one zero, their energies agreed within 0.13 meV per atom in nine of ten, but about one magnetic run in fifty ended in another state."}, "notes": ["A learned potential took the relaxation's first steps, and DFT finished it. No distortion of lower symmetry was looked for, except any that an order of spins or orbitals brings, so the crystal may be unstable against one.", "The hull is built from a list of measured and predicted phases of these elements, in the same method. Most of those were relaxed by a learned potential and then loosely by DFT, which in a few left the potential's cell as it was.", "In our tests the cohesive energies of 22 transition metals missed by 0.4 eV per atom on average, and a compound carries its elements' errors in proportion.", "The states at the Fermi level are averaged over about 0.1 eV.", "A label such as O1 counts that element's sites, in the structure's order.", "The formation energy is relative to hcp Mg, hcp Cd, hcp Ru and O₂ molecules.", "Our list of phases has no other structure of this formula, so none was compared.", "Without a U, r²SCAN can turn an insulating oxide or halide with moments into a metal.", "The calculation leaves out spin–orbit coupling, which is strong on Ru, and can change or remove the moments, and with them the order and any gap.", "r²SCAN can give a metal moments that are too large, or that the real one lacks, and can choose the wrong order."], "values": {"formation_energy_eV_per_atom": -1.472, "energy_above_hull_meV_per_atom": 42, "cohesive_energy_eV_per_atom": 4.19, "band_gap_eV": 0.0, "states_at_fermi_level_per_eV_per_atom": 0.38, "unenhanced_sommerfeld_coefficient_mJ_per_K2_per_mol_of_atoms": 0.89, "density_g_per_cm3": 6.62, "volume_Å3_per_atom": 11.18, "magnetic_order": "ferromagnetic", "kind_of_order_is_decided_in_this_method": true, "net_moment_μB_per_formula_unit": 2.0, "dimensions_of_bonding": 3, "is_polar": false, "nearest_neighbours_Å": {"Ru–O": 1.91, "Mg–O": 2.06, "Cd–O": 2.24}, "neighbours": {"Mg": "6 O (2 at 2.06, 2 at 2.07 and 2 at 2.08 Å) [MgO₆ octahedron]", "Cd": "8 O at 2.24 to 2.70 Å [2 more O at 3.19 to 3.24 Å]", "Ru": "6 O (2 at 1.91, 2 at 1.92 and 2 at 1.93 Å) [RuO₆ octahedron]", "O1": "1 Ru at 1.93 Å, 1 Mg at 2.07 Å and 2 Cd at 2.24 and 2.33 Å", "O2": "1 Ru at 1.91 Å, 1 Mg at 2.06 Å and 3 Cd (1 at 2.27, 1 at 2.61 and 1 at 2.68 Å)", "O3": "1 Ru at 1.92 Å, 1 Mg at 2.08 Å and 3 Cd (1 at 2.25, 1 at 2.59 and 1 at 2.70 Å)"}, "shortest_distances_of_other_pairs_Å": {"Cd–Ru": 3.13, "Mg–Cd": 3.13, "Cd–Cd": 3.76, "Mg–Ru": 3.82}, "lowest_mixture_of_other_formulas": [{"formula": "Cd2Ru2O7", "space_group": "Fd-3m", "share_of_atoms": 0.55, "formation_energy_eV_per_atom": -1.211, "structure_is_from": "the Materials Project"}, {"formula": "CdO", "space_group": "Fm-3m", "share_of_atoms": 0.2, "formation_energy_eV_per_atom": -1.257, "structure_is_from": "the Materials Project"}, {"formula": "MgO", "space_group": "Fm-3m", "share_of_atoms": 0.2, "formation_energy_eV_per_atom": -2.973, "structure_is_from": "the Materials Project"}, {"formula": "O2", "space_group": "C2/m", "share_of_atoms": 0.05, "formation_energy_eV_per_atom": -0.028, "structure_is_from": "the Materials Project"}], "energy_above_that_mixture_meV_per_atom": 42}, "structure": {"cell": {"a": 5.344, "b": 5.454, "c": 9.333, "beta": 124.68}, "sites": [["Mg", "2a", 0, 0, 0], ["Cd", "4e", 0.2583, 0.0465, 0.7501], ["Ru", "2d", 0.5, 0, 0.5], ["O", "4e", 0.1614, 0.0385, 0.2597], ["O", "4e", 0.2552, 0.6885, 0.0486], ["O", "4e", 0.3719, 0.208, 0.0552]], "relaxed_in": "r²SCAN", "before_relaxation": {"source": "a calculated one from the Alexandria database", "space_group": "P2_1/c", "cell": {"a": 5.432, "b": 5.523, "c": 9.486, "beta": 124.68}, "sites": [["Mg", "2a", 0, 0, 0], ["Cd", "4e", 0.256, 0.0442, 0.7495], ["Ru", "2d", 0.5, 0, 0.5], ["O", "4e", 0.1617, 0.0404, 0.2593], ["O", "4e", 0.2537, 0.6879, 0.0478], ["O", "4e", 0.373, 0.2074, 0.0556]]}}, "notes_on_the_results": {"notes": ["Through its 6 O, Mg shares faces with 2 Cd, edges with 4 Cd, and corners with 2 Cd and 6 Ru. Through its 8 O, Cd shares faces with 1 Mg and 1 Ru, edges with 2 Mg, 4 Cd and 2 Ru, and corners with 1 Mg, 6 Cd and 1 Ru. Through its 6 O, Ru shares faces with 2 Cd, edges with 4 Cd, and corners with 6 Mg and 2 Cd."]}, "run_times": {"relaxation_and_ground_state": ["The learned potential PET-MAD, first guess at the structure, which DFT may not use (20 atoms): 13 s on 4 vCPUs (AMD EPYC).", "r²SCAN single point, 2 runs (20 atoms): 23 s (36 k-points, spin-polarised) and 29 s (108 k-points, light settings) on 4 vCPUs (Intel Xeon).", "r²SCAN single point, 18 runs (spin-polarised): from 10 s (20 atoms, 120 k-points, light settings) to 4.7 min (80 atoms, 144 k-points) on 16 vCPUs, summing to 18 min.", "r²SCAN relaxation, 5 runs (spin-polarised): from 56 s (20 atoms, 200 k-points, 7 steps) to 4.1 min (40 atoms, 96 k-points, 11 steps) on 16 vCPUs (Intel Xeon), summing to 11 min.", "r²SCAN single point with band energies, 2 runs (20 atoms, 576 k-points, spin-polarised): 56 s (bands at 10 k-points) and 90 s (bands at 260 k-points) on 16 vCPUs (Intel Xeon).", "Together these used 8.5 vCPU-hours."]}}